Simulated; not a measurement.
{"formula": "BaTi6O12", "space_group": "C2/m", "property": "phonon spectrum", "method": {"name": "harmonic phonons by finite displacements in r²SCAN+U", "program": "Our DFT code for the forces and phonopy 4.13 for the interpolation, with our own scripts for the force constants and sums", "known_error": "In our tests of r²SCAN, 11 of 136 crystals with a measured structure had an imaginary mode, and in 7 crystals whose lowest mode was at 20i to 73i cm⁻¹, VASP's lay within 9 cm⁻¹ of it."}, "notes": ["The force constants are from frozen waves at 6 distinct wavevectors, on a superlattice that is at least 16 Å across.", "The zone's boundary is listed only where a wave doubles the cell.", "The dispersion's lines are in the reciprocal axes of the conventional cell, and run from Γ up to the wave that doubles the primitive cell. A point with * is interpolated, which is least sure for the lowest branches, and can make a real mode imaginary. Without the LO–TO splitting, its longitudinal modes may be too low at ζ = 0, and any interpolated point is less sure. Only the lowest and the highest modes are listed, and … stands for the rest.", "A negative frequency is an imaginary one.", "Wavevectors q are in the reciprocal axes of the conventional cell.", "The remaining notes are on the crystal's structure and ground state.", "r²SCAN+U can choose the wrong magnetic order, or give one to a crystal that really has none.", "A U can give moments to a compound with one d electron that really has none, as it does the metal SrVO₃, and VO₂, whose ions really pair."], "caution": "Some of these results are doubtful; see the notes after them.", "structure": {"cell": {"a": 14.219, "b": 8.905, "c": 9.98, "beta": 133.34}, "sites": [["Ba", "4g", 0, 0.2232, 0], ["Ti", "4i", 0.1632, 0, 0.8194], ["Ti", "4i", 0.3518, 0, 0.5215], ["Ti", "8j", 0.1459, 0.1602, 0.4775], ["Ti", "8j", 0.1638, 0.3398, 0.8151], ["O", "4i", 0.1498, 0, 0.6159], ["O", "4i", 0.1579, 0, 0.3468], ["O", "4i", 0.1977, 0, 0.0514], ["O", "4i", 0.464, 0, 0.2843], ["O", "8j", 0.0402, 0.1669, 0.7252], ["O", "8j", 0.1554, 0.3345, 0.6151], ["O", "8j", 0.1621, 0.3373, 0.3589], ["O", "8j", 0.2076, 0.3379, 0.0552]], "relaxed_in": "r²SCAN+U (U = 1.4 eV on Ti)", "starting_structure": "a calculated one from the Materials Project"}, "values": {"has_imaginary_modes": true, "most_imaginary_frequency_cm-1": -391, "most_imaginary_at": "Γ", "highest_frequency_cm-1": 818, "optical_frequencies_at_gamma_cm-1": [-391, -295, -283, -282, 45, 58, 60, 71, 72, 79, 116, 120, 132, 144, 146, 149, 155, 159, 160, 160, 162, 167, 175, 178, 183, 185, 208, 211, 230, 240, 240, 252, 254, 263, 269, 278, 280, 280, 288, 289, 292, 294, 303, 307, 317, 322, 324, 343, 357, 357, 359, 362, 363, 365, 365, 372, 379, 384, 387, 391, 392, 394, 399, 401, 404, 406, 407, 408, 419, 420, 421, 428, 433, 434, 439, 442, 444, 448, 449, 472, 473, 478, 478, 482, 486, 495, 497, 504, 506, 510, 516, 521, 521, 530, 534, 547, 558, 562, 562, 562, 572, 577, 584, 596, 634, 673, 680, 689, 728, 738, 802], "frequencies_at_zone_boundary_cm-1": {"q = (0, 0, 1/2)": [-378, -316, -287, -281, 39, 51, 57, 60, 60, 69, 78, 89, 98, 114, 129, 134, 150, 158, 163, 165, 165, 168, 168, 169, 175, 181, 182, 184, 194, 200, 202, 208, 231, 233, 245, 247, 254, 259, 274, 275, 276, 288, 288, 289, 300, 302, 311, 325, 329, 331, 331, 336, 339, 349, 363, 367, 369, 370, 376, 384, 386, 388, 392, 396, 396, 402, 403, 411, 412, 418, 419, 422, 430, 431, 433, 433, 439, 442, 443, 453, 453, 476, 477, 478, 479, 491, 492, 494, 495, 502, 506, 506, 507, 515, 521, 527, 529, 541, 554, 554, 560, 567, 574, 575, 584, 595, 632, 646, 671, 673, 701, 729, 788, 817], "q = (1, 0, 1/2)": [-366, -338, -283, -274, 40, 50, 58, 61, 62, 69, 78, 89, 98, 111, 128, 137, 143, 144, 156, 163, 164, 166, 167, 168, 173, 177, 184, 187, 193, 199, 205, 212, 237, 244, 246, 249, 252, 254, 257, 274, 283, 295, 299, 300, 303, 307, 317, 317, 322, 332, 334, 336, 336, 346, 364, 365, 366, 375, 375, 387, 391, 392, 392, 395, 398, 400, 405, 408, 413, 415, 417, 426, 426, 430, 431, 432, 436, 442, 445, 448, 452, 472, 473, 478, 478, 486, 488, 492, 497, 499, 503, 509, 513, 514, 524, 525, 525, 539, 555, 557, 559, 571, 572, 576, 584, 599, 631, 652, 666, 681, 700, 724, 787, 814], "q = (1, 0, 0)": [-341, -334, -312, -283, 38, 50, 51, 65, 66, 78, 82, 93, 95, 100, 126, 143, 144, 145, 170, 172, 174, 178, 179, 183, 188, 192, 196, 198, 198, 203, 205, 218, 221, 226, 247, 253, 253, 256, 264, 277, 279, 281, 285, 294, 300, 304, 306, 309, 309, 343, 346, 351, 355, 357, 359, 359, 362, 373, 374, 376, 381, 386, 387, 388, 391, 396, 396, 409, 414, 421, 422, 427, 430, 434, 436, 436, 436, 436, 439, 439, 457, 466, 474, 479, 481, 484, 488, 500, 502, 503, 504, 507, 511, 513, 517, 519, 521, 542, 544, 552, 552, 564, 569, 574, 582, 621, 646, 663, 664, 671, 709, 744, 773, 790], "q = (1/2, 1/2, 0)": [-254, -251, -232, -225, 52, 54, 61, 62, 62, 69, 102, 103, 112, 113, 117, 129, 147, 152, 158, 167, 168, 174, 176, 182, 186, 193, 199, 204, 206, 212, 217, 220, 224, 229, 233, 240, 248, 252, 255, 257, 266, 275, 278, 286, 287, 290, 316, 316, 324, 334, 336, 339, 347, 350, 356, 356, 359, 369, 370, 379, 389, 392, 395, 398, 402, 402, 410, 411, 416, 422, 428, 435, 436, 436, 441, 441, 444, 450, 456, 456, 458, 464, 470, 477, 483, 484, 485, 491, 493, 501, 506, 510, 518, 520, 523, 530, 540, 542, 542, 554, 556, 560, 572, 579, 591, 594, 642, 648, 692, 698, 711, 716, 731, 735], "q = (1/2, 1/2, 1/2)": [-254, -245, -239, -224, 52, 54, 61, 61, 63, 69, 104, 104, 110, 112, 118, 130, 149, 151, 162, 163, 168, 175, 178, 178, 183, 191, 196, 198, 200, 211, 217, 228, 231, 235, 236, 242, 243, 248, 259, 264, 265, 273, 275, 281, 287, 290, 300, 308, 331, 336, 346, 347, 349, 352, 354, 359, 366, 367, 373, 374, 387, 390, 392, 395, 399, 403, 408, 411, 419, 422, 429, 432, 436, 437, 438, 441, 443, 449, 456, 459, 460, 464, 471, 480, 482, 482, 488, 490, 491, 498, 508, 514, 518, 518, 525, 530, 538, 541, 543, 549, 554, 565, 571, 578, 589, 596, 643, 646, 690, 700, 705, 724, 732, 735]}, "dispersion_cm-1": {"(ζ, 0, 0)": {"ζ = 0": [-391, -295, -283, -282, 0, 0, 0, 45, 58, 60, 71, 72, 79, 116, 120, 132, 144, "…", 680, 689, 728, 738, 802], "ζ = 1/2*": [-366, -321, -307, -270, 37, 48, 51, 56, 68, 71, 77, 78, 108, 108, 125, "…", 679, 698, 745, 752, 807], "ζ = 1": [-341, -334, -312, -283, 38, 50, 51, 65, 66, 78, 82, 93, 95, 100, 126, "…", 671, 709, 744, 773, 790]}, "(0, ζ, 0)": {"ζ = 0": [-391, -295, -283, -282, 0, 0, 0, 45, 58, 60, 71, 72, 79, 116, 120, 132, 144, "…", 680, 689, 728, 738, 802], "ζ = 1/2*": [-250, -242, -239, -227, 44, 45, 55, 61, 63, 68, 96, 99, 104, 115, 124, "…", 692, 718, 719, 728, 729], "ζ = 1": [-341, -334, -312, -283, 38, 50, 51, 65, 66, 78, 82, 93, 95, 100, 126, "…", 671, 709, 744, 773, 790]}, "(0, 0, ζ)": {"ζ = 0": [-391, -295, -283, -282, 0, 0, 0, 45, 58, 60, 71, 72, 79, 116, 120, 132, 144, "…", 680, 689, 728, 738, 802], "ζ = 1/4*": [-383, -310, -288, -276, 18, 35, 52, 59, 63, 68, 69, 77, 97, 114, 118, "…", 676, 694, 730, 757, 812], "ζ = 1/2": [-378, -316, -287, -281, 39, 51, 57, 60, 60, 69, 78, 89, 98, 114, 129, "…", 673, 701, 729, 788, 817]}}, "density_of_states": {"bin_width_cm-1": 50, "percent_of_modes": [1, 5, 5, 9, 7, 8, 6, 11, 12, 9, 8, 6, 2, 2, 2, 1, 0], "percent_imaginary": 3.5}, "mean_frequency_cm-1": null, "zero_point_energy_meV_per_atom": null, "vibrational_entropy_J_per_K_mol_atoms": null, "isochoric_heat_capacity_J_per_K_mol_atoms": null}, "ground_state": {"method": "r²SCAN+U", "program": "our DFT code", "energy_above_hull_meV_per_atom": 0, "magnetic_order": "ferromagnetic", "kind_of_order_is_decided_in_this_method": false}, "notes_on_the_results": {"notes": ["No Born charges could be had, so the LO–TO splitting is left out near Γ, and the top of each band of modes may be too low. So may the highest frequency, and any gap between the bands may be too wide or not be real.", "There are imaginary modes at 6 of the 6 wavevectors that were calculated. The lowest calculated mode is 391i cm⁻¹ at Γ. It has 88% of its kinetic energy on O and 12% on Ti. O moves furthest. So the crystal, as calculated, would distort at 0 K.", "The sums over the modes don't count as values, since they need every mode to be real. With every imaginary mode, which is 3.5% of all, taken as a real one of the same size, the sums over the zone give a mean frequency of 360 cm⁻¹, a zero-point energy of 67.0 meV per atom, and at 298 K an entropy of 18.4 and a heat capacity of 19.1 J/(K·mol of atoms).", "The forces are those of its calculated ferromagnetic order at 0 K.", "The remaining notes are on the crystal's structure and ground state.", "The magnetic order is undecided, since the lowest states are too close to rank with confidence."]}, "run_times": {"this_property": ["Our DFT code, r²SCAN+U single point, 277 runs (spin-polarised): from 82 s (38 atoms, 128 k-points) to 22 min (76 atoms, 64 k-points) on 16 vCPUs, summing to 29 h.", "Our DFT code, PBEsol+U single point (38 atoms, 24 k-points, spin-polarised): 74 s on 4 vCPUs (Intel Xeon).", "Our DFT code, PBEsol+U single point, 2 runs (38 atoms, spin-polarised): 47 s (128 k-points) and 1.7 min (96 k-points) on 16 vCPUs (Intel Xeon).", "Our DFT code, PBEsol+U relaxation (38 atoms, 45 k-points, spin-polarised, 8 steps): 49 s on 16 vCPUs (Intel Xeon).", "Our DFT code, PBEsol+U single point with band energies, 2 runs (38 atoms, 96 k-points, spin-polarised): 52 s (bands at 40 k-points) and 1.8 min (bands at 80 k-points) on 16 vCPUs (Intel Xeon).", "Our DFT code, PBEsol+U DFPT permittivity and Born charges with their ground state, 2 runs (38 atoms, spin-polarised): 21 min (60 k-points, 144-point k-mesh for the field's response in a reduced basis) and 1.8 h (6×6×6 k-mesh, 6×6×6 k-mesh for the field's response in a reduced basis) on 32 vCPUs.", "phonopy, phonon spectrum and thermal properties from given force constants (38 atoms): 3 s on 4 vCPUs (AMD EPYC).", "phonopy, phonon density of states from given force constants (38 atoms): 3 s on 4 vCPUs (AMD EPYC).", "phonopy, phonon dispersion from given force constants (38 atoms): 1 s on 4 vCPUs (AMD EPYC).", "Together these used 539 vCPU-hours."]}}